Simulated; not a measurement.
{"formula": "LaTaSe3", "space_group": "C2/m", "property": "plasma frequency and Fermi velocity", "method": {"name": "r²SCAN", "program": "The DFT code and BoltzTraP2 26.3.1", "known_error": "In our tests on 28 metals, its plasma frequencies missed the measured ones by 13% in the median and were mostly too high, most of all in the magnets Fe and FeSn, at 1.7 and 2.6 times the measured."}, "notes": ["BoltzTraP2 interpolated the bands from 667 irreducible k-points. The sums over the Fermi surface are at 300 K, without spin–orbit coupling. The plasma frequency is Drude's, unscreened. All electrons are taken to have one mean free path λ, which isn't calculated. Correlations that make electrons heavier are left out."], "values": {"plasma_frequency_eV": 1.9, "rms_fermi_velocity_1e5_m_per_s": 3.13, "resistivity_times_mean_free_path_1e-16_ohm_m2": 46.5, "lowest_plasma_frequency_eV": 0.85, "highest_plasma_frequency_eV": 2.73, "resistivity_times_mean_free_path_along_best_axis_1e-16_ohm_m2": 24.7, "resistivity_times_mean_free_path_along_worst_axis_1e-16_ohm_m2": 171}, "structure": {"cell": {"a": 15.09, "b": 3.819, "c": 8.493, "beta": 93.66}, "sites": [["La", "4i", 0.1031, 0, 0.396], ["Ta", "4i", 0.2933, 0, 0.1167], ["Se", "4i", 0.1252, 0, 0.0245], ["Se", "4i", 0.2484, 0, 0.6747], ["Se", "4i", 0.4437, 0, 0.3266]], "relaxed_in": "r²SCAN", "starting_structure": "a calculated one from the Alexandria database"}, "ground_state": {"method": "r²SCAN", "program": "dft", "energy_above_hull_meV_per_atom": 88, "magnetic_order": "none"}, "notes_on_the_results": {"notes": ["The plasma frequency is 2.73 eV along b, 1.65 at 9° from [10−1] and 0.85 at 22° from [101], with a root mean square of 1.90. On their own k-mesh, these sums have 0.35 states per eV and atom at the Fermi level.", "The resistivity times λ is 24.7 × 10⁻¹⁶ Ω m² along b, 54.9 at 4° from [10−1] and 171 at 27° from [101], with a harmonic mean of 46.5."]}, "run_times": {"this_property": ["r²SCAN single point with band energies, 5 runs (10 atoms, 200 k-points): from 12 s (bands at 104 k-points) to 19 s (bands at 320 k-points) on 16 vCPUs (AMD EPYC), summing to 82 s.", "BoltzTraP2, band interpolation and Boltzmann transport, 3 runs (10 atoms, 4 bands): from 3 s (104 irreducible k-points) to 4 s (239 irreducible k-points) on 4 vCPUs (Intel Xeon), summing to 10 s.", "Together these used 23 vCPU-minutes."]}}